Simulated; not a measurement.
{"formula": "CoNiSi", "space_group": "Pnma", "property": "magnetocrystalline anisotropy and orbital moments", "method": {"name": "r²SCAN with spin–orbit coupling, in the projected form, by second variation, summed by tetrahedra, without the spins' canting", "program": "dft", "known_error": "On 20 ferromagnetic metals in our tests, given their measured structures and orders, it had the measured easy direction for 16 and the anisotropy constant within a factor of two for 10, but another order can reverse its sign. r²SCAN has no unique form for spins that can tilt. On 60 random magnets with small cells, in the DFT code but with smearing, older PAW data and coarser k-meshes, the spin–orbit part in its multicollinear form, which we trust less, differed from the projected form's by a median of 21%, and had the other sign for 6."}, "notes": ["The anisotropy field is 2K/M, the magnetic hardness is √(K/μ₀M²), and the bound on the energy product is for a coercivity as large as that field.", "The anisotropy is for 0 K, and includes the dipolar energy. We haven't tested the orbital moments against measurements.", "The remaining notes are on the crystal's structure and ground state.", "A crystal with this formula and space group has been made, but this one began from another, predicted structure, and needn't have the same arrangement of atoms.", "r²SCAN puts the magnetic metals Cr, Fe and Co too low in energy beside many of their compounds, so one that has been made can seem unstable, most of all where that element is among its competing phases.", "r²SCAN can give a metal moments that are too large, or that the real one lacks, and can choose the wrong order."], "values": {"anisotropy_constant_MJ_per_m3": 0.29, "anisotropy_energy_meV_per_magnetic_atom": 0.057, "easy_axis": "c", "hard_axis": "b", "direction_is_clear_of_the_k_point_error": true, "anisotropy_field_T": 3.0, "magnetic_hardness_parameter": 2.49, "bound_on_the_energy_product_kJ_per_m3": 12, "spin_magnetisation_T": 0.24, "orbital_moments_μB": {"spins along c": {"Co": 0.019, "Ni": 0.008}, "spins along a": {"Co": 0.022, "Ni": 0.007}}}, "structure": {"cell": {"a": 4.869, "b": 3.697, "c": 7}, "sites": [["Co", "4c", 0.1749, 0.25, 0.0649], ["Ni", "4c", 0.0384, 0.25, 0.7142], ["Si", "4c", 0.2097, 0.25, 0.3928]], "relaxed_in": "r²SCAN", "starting_structure": "a calculated one from the Alexandria database"}, "ground_state": {"method": "r²SCAN", "program": "dft", "energy_above_hull_meV_per_atom": 16, "magnetic_order": "ferromagnetic"}, "notes_on_the_results": {"notes": ["Spin–orbit coupling is added to the collinear state by second variation. In r²SCAN the spin moments within atomic spheres are Co 0.58, Ni 0.17 μB.", "The easiest direction is c. Spins along a cost 0.057 meV per magnetic atom more, and along b, the hardest, 0.089. The barrier between the first two is K = 0.288 MJ/m³, to within about 0.018 from the k-points and how they are summed.", "In meV per magnetic atom, the energy along a less that along c is made of +0.052 from spin–orbit coupling in second variation with smearing, +0.005 from removing the smearing and +0.000 from the dipolar fields between the atoms (without a sample's shape). Half the change in each element's spin–orbit energy is Co +0.044, Ni +0.007, Si +0.000. That splits what two elements cause together equally between them, and would add up to the first part if second order were exact.", "Orbital moments are means over a site's atoms, projected on orthogonalised (Löwdin) atomic orbitals, in second variation, and positive where parallel to the atom's spin.", "The dipolar part is summed over the spin density of the run without spin–orbit coupling. It leaves out each atom's field on itself, taking an atom to be all the points that lie nearest to it.", "In its projected form, r²SCAN sees the spin density only along the direction that is being tested, so a tilt of the spins away from that direction has no exchange field. Symmetry lets the spins cant when they lie along some of these directions. The projected form leaves out the energy of that canting, which can exceed the whole anisotropy, and reverse its sign.", "The finest k-mesh has 3,200 points. The directions' energies are summed on it by tetrahedra, which have no smearing but converge more slowly with the k-mesh. The density, the spin and orbital moments and the elements' shares have a Gaussian smearing of 0.1 eV. The PAW data and the cutoff, of 561 eV, are the defaults of the DFT code.", "The remaining notes are on the crystal's structure and ground state.", "Another structure of this formula, one from the Materials Project in space group Pnma too but with its atoms arranged differently, lies 10 meV per atom below the crystal."]}, "run_times": {"this_property": ["r²SCAN single point (12 atoms, 400 k-points, spin-polarised): 16 s on 8 vCPUs (Intel Xeon).", "NumPy and SciPy, dipolar sum over the spin density: 3 s on 8 vCPUs (Intel Xeon).", "r²SCAN single point with force-theorem magnetic anisotropy, continued from the converged state (12 atoms, 400 k-points, 3,200-point k-mesh for the non-self-consistent bands, spin-polarised): 3.5 min on 8 vCPUs (Intel Xeon).", "Together these used 31 vCPU-minutes."]}}